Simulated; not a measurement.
{"material": "CuAu(101) on Sc-ended ScB₂(11−21) (aluminium diboride structure)", "family": "metal films on borides", "design": {"metal": "CuAu(101)", "substrate": "ScB2(11-21):Sc"}, "interface": "CuAu(101) on Sc-ended ScB₂(11−21) (aluminium diboride structure)", "metal_structure": "L1₀", "model": "A clean film on a clean face, at 0 K. It is strained to a common cell with at least six of its atoms to a layer, and never to a smaller one or a multiple of that, even where the two lattices match, so it usually meets the face at many different sites. The work of adhesion is the work to part them, or twice the metal's surface energy if that is less. The contact angle follows from it by the Young–Dupré equation.", "method": "r²SCAN+rVV10 with PAW at 450 eV, in the DFT code. The learned potential PET-MAD searched for the face's reconstruction and the film's placing, and DFT relaxed the lowest that it found, with the ceramic's lower half held and the film's outer layers rigid. There is no dipole correction. Each material's crystal and surface energy, and an insulator's band edges, were calculated once beforehand, and aren't among this design's timed runs.", "check_against_measurements": {"summary": "The work of adhesion was compared with published wetting, mostly read at second hand (Samsonov 1973, Passerone 2006 and 2007, and others). Nearly all is of liquid drops, whose works were divided by 0.78, the median ratio of the liquids' measured tensions to the calculated surface energies. On 18 pairs, changes were 1.21 J/m² off, against 1.36 for predicting none. All 18 were calculated to wet fully, though 13 were measured at over 90°, perhaps on oxidised faces. Each value is then twice the metal's surface energy, whatever the substrate. With one disputed pair, Cu on TiB₂, the method is no better than predicting no change. The height is unchecked. Those pairs are all on TiB₂, ZrB₂ and HfB₂, so the other borides are unchecked, as are films of Sb, Bi and compounds.", "properties": {"work of adhesion": {"bar": "missed, with an error in a change of 1.21 J/m² where at most 0.45 was allowed, and 55% of signs right where 80% were needed", "least_change_taken_as_resolved": "1.3 J/m²"}}}, "warnings": ["This face's ending names its highest atoms, or an ionic crystal's highest cation, which needn't make up its whole outer plane.", "The film is perfectly ordered, and none of its elements is let gather at a face. Its contact angle is only formal."], "work_of_adhesion_J_per_m2": 2.49, "work_to_part_J_per_m2": 2.49, "work_to_part_before_sides_relax_J_per_m2": 3.34, "work_to_part_by_PET_MAD_J_per_m2": 1.89, "given_back_as_sides_relax_J_per_m2": {"film": 0.8, "ceramic": 0.05}, "contact_angle_degrees": 40, "metal_surface_energy_J_per_m2": 1.41, "ceramic_surface_energy_mean_of_both_faces_J_per_m2": 3.21, "first_layer_above_highest_ceramic_atom_angstrom": 1.78, "first_layer_to_nearest_ceramic_atom": {"Au–B": {"least_angstrom": 2.35, "mean_angstrom": 3.24, "film_atoms": 5, "film_atoms_near_the_least": 2, "near_means_within_angstrom": 0.35}, "Au–Sc": {"least_angstrom": 2.58, "mean_angstrom": 2.65, "film_atoms": 5, "film_atoms_near_the_least": 5, "near_means_within_angstrom": 0.35}, "Cu–B": {"least_angstrom": 2.15, "mean_angstrom": 2.55, "film_atoms": 5, "film_atoms_near_the_least": 3, "near_means_within_angstrom": 0.35}, "Cu–Sc": {"least_angstrom": 2.72, "mean_angstrom": 2.86, "film_atoms": 5, "film_atoms_near_the_least": 4, "near_means_within_angstrom": 0.35}}, "in_the_top_angstrom_of_a_cell_of_the_bare_face": "1 Sc and 2 B", "area_angstrom2": 62.8, "film_principal_strains": [0.022, -0.0472], "angle_as_laid_between_film_shortest_in_plane_bond_and_face_shortest_repeat_degrees": 10.0, "k_mesh": [5, 2, 1], "crystals": ["ScB₂ is indexed in P6/mmm, with a = 3.139 Å, c = 3.518 Å, as DFT relaxed it. It started from the Crystallography Open Database's entry 1510831, which PET-MAD relaxed first.", "CuAu is indexed in P4/mmm, with a = 2.845 Å, c = 3.533 Å, as DFT relaxed it. It started from the Crystallography Open Database's entry 9004223, which PET-MAD relaxed first."], "structure_relaxed_by_PET_MAD": {"cell_angstrom": [[-3.136, 4.443, 0.0], [-7.874, -8.885, 0.0], [0.0, 0.0, 27.478]], "elements": ["B", "B", "B", "B", "B", "B", "Sc", "Sc", "Sc", "B", "B", "B", "B", "B", "B", "Sc", "Sc", "Sc", "B", "B", "B", "B", "B", "B", "Sc", "Sc", "Sc", "B", "B", "B", "B", "B", "B", "Sc", "Sc", "Sc", "B", "B", "B", "B", "B", "B", "Sc", "Sc", "Sc", "B", "B", "B", "B", "B", "B", "Sc", "Sc", "Sc", "Cu", "Cu", "Cu", "Cu", "Cu", "Au", "Au", "Au", "Au", "Au", "Cu", "Cu", "Cu", "Cu", "Cu", "Au", "Au", "Au", "Au", "Au", "Cu", "Cu", "Cu", "Cu", "Cu", "Au", "Au", "Au", "Au", "Au", "Cu", "Cu", "Cu", "Cu", "Cu", "Au", "Au", "Au", "Au", "Au"], "positions_angstrom": [[-5.83, 0.154, 5.5], [-1.114, 0.154, 5.5], [-7.409, -4.288, 5.5], [-4.944, -1.1, 5.5], [-3.365, 3.343, 5.5], [-6.524, -5.542, 5.5], [-5.16, -3.641, 5.827], [-3.581, 0.801, 5.827], [-9.875, -3.641, 5.827], [-3.94, -1.686, 6.68], [-2.361, 2.756, 6.68], [-5.52, -6.129, 6.68], [-2.909, -3.146, 6.68], [-1.33, 1.297, 6.68], [-7.624, -3.146, 6.68], [-1.617, -1.14, 7.423], [-7.911, -5.583, 7.423], [-6.332, -1.14, 7.423], [-4.968, 0.918, 8.109], [-8.127, -7.968, 8.109], [-6.547, -3.525, 8.109], [-3.935, -0.544, 8.108], [-10.23, -4.987, 8.108], [-5.515, -4.987, 8.108], [-4.204, -2.967, 8.812], [-2.625, 1.475, 8.812], [-8.919, -2.967, 8.812], [-2.894, -0.943, 9.567], [-9.194, -5.387, 9.534], [-7.604, -0.938, 9.548], [-4.993, 2.031, 9.573], [-8.157, -6.857, 9.532], [-6.567, -2.408, 9.554], [-0.536, -0.378, 10.246], [-6.824, -4.812, 10.206], [-5.242, -0.378, 10.259], [-5.537, -2.804, 11.003], [-3.953, 1.646, 11.022], [-7.121, -7.233, 10.939], [-4.484, -4.28, 10.99], [-2.902, 0.163, 11.011], [-9.202, -4.28, 10.943], [-3.189, -2.259, 11.802], [-1.609, 2.193, 11.762], [-7.893, -2.244, 11.741], [-1.815, -0.239, 12.363], [-8.117, -4.686, 12.257], [-6.558, -0.251, 12.338], [-3.985, 2.825, 12.361], [-7.142, -6.074, 12.234], [-5.59, -1.648, 12.345], [-5.837, -4.159, 13.057], [-4.192, 0.347, 13.111], [-10.38, -3.989, 13.036], [-12.678, -4.082, 14.474], [-19.155, -10.165, 14.13], [-13.526, -6.424, 14.828], [-17.653, -4.29, 14.483], [-18.677, -7.659, 14.948], [-15.107, -4.174, 15.696], [-13.97, -1.798, 14.543], [-16.198, -6.546, 14.68], [-16.867, -9.784, 15.447], [-18.087, -12.361, 15.581], [-14.748, -2.84, 17.738], [-21.666, -9.285, 17.657], [-15.652, -5.811, 17.578], [-16.603, -8.321, 17.563], [-17.61, -10.975, 17.709], [-13.115, -5.242, 17.28], [-20.166, -11.435, 17.118], [-17.236, -3.502, 17.3], [-18.124, -6.194, 17.322], [-19.11, -8.85, 17.335], [-12.091, -4.084, 19.762], [-19.017, -10.303, 19.762], [-16.174, -2.307, 19.762], [-17.122, -4.972, 19.762], [-18.069, -7.638, 19.762], [-14.606, -4.528, 19.762], [-13.659, -1.863, 19.762], [-15.554, -7.194, 19.762], [-16.502, -9.859, 19.762], [-20.585, -8.082, 19.762], [-13.697, -3.385, 21.978], [-20.623, -9.604, 21.978], [-14.645, -6.05, 21.978], [-15.593, -8.716, 21.978], [-19.676, -6.939, 21.978], [-15.265, -1.163, 21.978], [-19.056, -11.826, 21.978], [-16.213, -3.829, 21.978], [-17.16, -6.494, 21.978], [-18.108, -9.16, 21.978]]}, "structure_relaxed_by_DFT": {"cell_angstrom": [[-3.136, 4.443, 0.0], [-7.874, -8.885, 0.0], [0.0, 0.0, 27.478]], "elements": ["B", "B", "B", "B", "B", "B", "Sc", "Sc", "Sc", "B", "B", "B", "B", "B", "B", "Sc", "Sc", "Sc", "B", "B", "B", "B", "B", "B", "Sc", "Sc", "Sc", "B", "B", "B", "B", "B", "B", "Sc", "Sc", "Sc", "B", "B", "B", "B", "B", "B", "Sc", "Sc", "Sc", "B", "B", "B", "B", "B", "B", "Sc", "Sc", "Sc", "Cu", "Cu", "Cu", "Cu", "Cu", "Au", "Au", "Au", "Au", "Au", "Cu", "Cu", "Cu", "Cu", "Cu", "Au", "Au", "Au", "Au", "Au", "Cu", "Cu", "Cu", "Cu", "Cu", "Au", "Au", "Au", "Au", "Au", "Cu", "Cu", "Cu", "Cu", "Cu", "Au", "Au", "Au", "Au", "Au"], "positions_angstrom": [[-5.83, 0.154, 5.5], [-1.114, 0.154, 5.5], [-7.409, -4.288, 5.5], [-4.944, -1.1, 5.5], [-3.365, 3.343, 5.5], [-6.524, -5.542, 5.5], [-5.16, -3.641, 5.827], [-3.581, 0.801, 5.827], [-9.875, -3.641, 5.827], [-3.94, -1.686, 6.68], [-2.361, 2.756, 6.68], [-5.52, -6.129, 6.68], [-2.909, -3.146, 6.68], [-1.33, 1.297, 6.68], [-7.624, -3.146, 6.68], [-1.617, -1.14, 7.423], [-7.911, -5.583, 7.423], [-6.332, -1.14, 7.423], [-4.968, 0.918, 8.109], [-8.127, -7.968, 8.109], [-6.547, -3.525, 8.109], [-3.935, -0.544, 8.108], [-10.23, -4.987, 8.108], [-5.515, -4.987, 8.108], [-4.204, -2.967, 8.812], [-2.625, 1.475, 8.812], [-8.919, -2.967, 8.812], [-2.9, -0.942, 9.552], [-9.198, -5.386, 9.519], [-7.61, -0.938, 9.537], [-4.996, 2.028, 9.558], [-8.16, -6.864, 9.516], [-6.573, -2.414, 9.542], [-0.538, -0.38, 10.243], [-6.826, -4.816, 10.212], [-5.244, -0.379, 10.262], [-5.531, -2.804, 11.003], [-3.945, 1.65, 11.019], [-7.12, -7.235, 10.932], [-4.478, -4.272, 10.984], [-2.896, 0.165, 11.008], [-9.202, -4.273, 10.939], [-3.184, -2.256, 11.805], [-1.598, 2.198, 11.748], [-7.883, -2.245, 11.741], [-1.8, -0.218, 12.345], [-8.115, -4.683, 12.242], [-6.546, -0.233, 12.319], [-3.962, 2.835, 12.349], [-7.148, -6.071, 12.216], [-5.572, -1.641, 12.333], [-5.824, -4.16, 13.046], [-4.175, 0.376, 13.093], [-10.356, -3.982, 13.023], [-12.672, -4.037, 14.446], [-19.145, -10.16, 14.128], [-13.521, -6.395, 14.947], [-17.636, -4.242, 14.465], [-18.651, -7.618, 14.93], [-15.111, -4.179, 15.669], [-13.997, -1.768, 14.547], [-16.181, -6.517, 14.61], [-16.855, -9.727, 15.443], [-18.049, -12.323, 15.538], [-14.774, -2.766, 17.653], [-21.706, -9.249, 17.582], [-15.701, -5.842, 17.494], [-16.632, -8.272, 17.527], [-17.682, -10.955, 17.665], [-13.174, -5.178, 17.334], [-20.226, -11.385, 16.913], [-17.24, -3.517, 17.274], [-18.18, -6.174, 17.326], [-19.137, -8.827, 17.295], [-12.084, -4.086, 19.679], [-19.01, -10.306, 19.679], [-16.167, -2.31, 19.679], [-17.115, -4.975, 19.679], [-18.063, -7.64, 19.679], [-14.6, -4.531, 19.68], [-13.652, -1.865, 19.68], [-15.547, -7.196, 19.68], [-16.495, -9.862, 19.68], [-20.578, -8.085, 19.68], [-13.69, -3.387, 21.895], [-20.617, -9.607, 21.895], [-14.638, -6.053, 21.895], [-15.586, -8.718, 21.895], [-19.669, -6.941, 21.895], [-15.258, -1.166, 21.896], [-19.049, -11.828, 21.896], [-16.206, -3.832, 21.896], [-17.154, -6.497, 21.896], [-18.101, -9.163, 21.896]]}, "run_times": ["search of a film's placings with PET-MAD (94 atoms): 68 s on 16 vCPUs (Intel Xeon).", "r²SCAN+rVV10 relaxation of a slab, 5 runs (40 to 94 atoms): 59 to 1,364 s each on 16 vCPUs (AMD EPYC, Intel Xeon)."]}